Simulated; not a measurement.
{"material": "amorphous ZnSnO₃", "defect": "interstitial H", "method": "These results are calculated by density functional theory, in the hybrid HSE06 unless a key names another functional. The film is modelled by 6 periodic cells, with no surface, which were chosen from 8 for a low energy and a wide gap. First the learned potential PET-MAD-S 1.6 quenched them from the melt at about 60 K/ps, with springs to keep hot anions from pairing. r²SCAN then aged each by keeping whichever of over 100 local disturbances lowered it, and r²SCAN+rVV10 relaxed it to zero stress. Plain r²SCAN then relaxed its atoms once more. Each site is a random hollow of a cell. The film only relaxes about the defect, and isn't melted or annealed with it, so an impurity that was there during growth may be bonded otherwise. The search can move the defect by a bond or more, and to another place at each charge. Our plane-wave PAW DFT code relaxed each charge at fixed volume and spin, first in r²SCAN (500 eV) from distorted starts and from the neighbouring charges' structures, and then in HSE06 (450 eV) from the best of those, at the k-point (¼, ¼, ¼), with Γ too for the band edges. Spin–orbit coupling and zero-point motion are left out. Charged cells have Kumagai and Oba's correction, and vertical levels that of Gake et al., both in our own code, with the film's dielectric constants from perturbation theory in r²SCAN, at Γ in one to three of its cells.", "known_error": "In our tests, mostly on vacancies, H and main-group guests in oxides and nitrides, a site's thermodynamic level in HSE06 moved by 0.05 eV in VASP at the same structures (root mean square), by 0.2 in a cell four times as large, and by 0.2 with 60% more starts, which moved a mean of six sites by 0.1. Most hardly moved, and a few by 1 eV or more. Those starts moved HSE06's vertical levels by 0.4 eV, and formation energies in both HSE06 and r²SCAN by 0.2, apart from two sites in Si₃N₄. Where we compared them, HSE06's gaps of such cells lay from about 1.5 eV under measured ones (SiO₂ and AlN) to about 1 over (Nb₂O₅), so whether a level near an edge is in a real film's gap isn't settled.", "check_against_measurements": "In HSE06, eleven vertical levels in amorphous oxides were 0.9 eV from measured absorption, photoemission and detrapping energies (root mean square), which misses our bar of 0.6, though an absorption also has the attraction that these leave out. The error in a change was 1.2 eV, against 2.1 for predicting none. HSE06's thermodynamic levels in two silicate glasses failed against redox potentials in melts: under 80% of pairs were in order, and changes were worse than predicting none. A melt compensates each charge and these cells don't, and the errors follow the defect's charge, by about 1 eV for each unit.", "definitions": "A level is the Fermi level at which two relaxed charges are equal in energy, whatever barrier lies between them. A vertical level keeps the atoms of its first charge, and has no attraction between electron and hole. Each method's edges are its own highest filled and lowest empty levels of the same cell with nothing added. They can be tail states, and they and the film's own traps can lie on the miscoordinated atoms that a fast quench leaves. U is the level at which a charge gains an electron less that at which it loses one. It is given only at sites where every carrier is on or beside the defect, so its mean needn't be the difference of the mean levels. A carrier counts as spread if under about half of it lies in a sphere of 15 atoms' volume. So small a cell can't hold a shallow, hydrogen-like state. A state with no unpaired electron is spin-restricted. Each method has its own state of each charge, which is the lowest that it found, except that one with a spread carrier has to be 0.7 eV lower to count, and one with a carrier trapped elsewhere 0.5 eV. Charges that weren't tried can be lower, as the film itself can trap further carriers. A bond is any contact within 0.45 Å of the covalent radii's sum that no third atom bridges at over 80°. Formation energies have the Fermi level at the method's own valence edge, and exchange atoms with H₂ molecules. They leave out what the glass itself gained, where undoing the defect shows a gain. An atom's spin or share is that in its Voronoi cell.", "charges_tried": ["+1", "0", "−1"], "site": "1 of 6", "place_angstrom": [6.34, 0.22, 5.9], "the_host_cells_atoms_by_number_of_bonds_in_r2scan": {"O": {"2": 1, "3": 37, "4": 25}, "Sn": {"4": 1, "5": 3, "6": 17}, "Zn": {"4": 13, "5": 8}}, "structure_before_relaxing_made_from_the_r2scan_host": {"lattice_angstrom": [[10.799, 0.252, 0.291], [0.252, 10.941, -0.074], [0.291, -0.074, 10.643]], "positions_angstrom": {"O1": [6.51, 0.92, 1.59], "O2": [8.51, 8.46, 8.79], "O3": [3.35, 7.03, 10.05], "O4": [1.83, 7.25, 5.17], "O5": [8.7, 5.5, 8.69], "O6": [9.95, 6.02, 1.6], "O7": [6.91, 10.3, 9.82], "O8": [4.83, 1.74, 10.33], "O9": [7.88, 2.51, 9.58], "O10": [3.38, 1.54, 7.78], "O11": [5.25, 3.6, 7.55], "O12": [9.6, 1.03, 5.96], "O13": [0.93, 9.76, 4.57], "O14": [3.6, 4.59, 0.73], "O15": [1.62, 7.01, 1.68], "O16": [9.94, 3.93, 10.55], "O17": [7.92, 3.6, 6.75], "O18": [5.85, 6.64, 6.92], "O19": [7.98, 9.49, 5.99], "O20": [0.37, 5.46, 3.86], "O21": [3.72, 10.07, 10.21], "O22": [7.04, 3.66, 1.33], "O23": [10.04, 3.41, 4.67], "O24": [1.67, 1.72, 10.28], "O25": [6.2, 4.75, 9.78], "O26": [8.6, 6.66, 6.14], "O27": [9.25, 11.02, 8.39], "O28": [8.6, 8.75, 1.28], "O29": [1.96, 3.29, 6.01], "O30": [10.8, 5.48, 7.01], "O31": [9.49, 2.58, 2.19], "O32": [4.8, 1.53, 5.27], "O33": [3.15, 5.47, 6.84], "O34": [3.21, 10.28, 5.42], "O35": [1.3, 3.38, 1.96], "O36": [5.71, 9.14, 1.21], "O37": [1.4, 10.39, 7.95], "O38": [10.59, 8.8, 6.87], "O39": [5.91, 4.59, 4.98], "O40": [3.18, 5.03, 4.1], "O41": [9.2, 10.91, 3.46], "O42": [5.79, 10.15, 3.89], "O43": [6.98, 7.64, 3.64], "O44": [5.98, 7.48, 9.57], "O45": [0.38, 8.91, 0.02], "O46": [1.98, 4.32, 9.0], "O47": [11.11, 6.68, 9.24], "O48": [5.64, 9.64, 7.41], "O49": [2.97, 8.11, 7.64], "O50": [1.06, 10.74, 1.96], "O51": [4.67, 7.82, 4.86], "O52": [1.94, 1.51, 4.16], "O53": [9.42, 0.45, 0.53], "O54": [4.78, 3.0, 2.86], "O55": [8.41, 5.19, 3.49], "O56": [4.76, 6.61, 2.02], "O57": [3.22, 8.94, 2.57], "O58": [7.09, 2.25, 4.18], "O59": [9.94, 8.42, 3.5], "O60": [6.85, 1.24, 7.35], "O61": [3.83, 0.55, 2.27], "O62": [10.58, 2.77, 7.88], "O63": [7.37, 6.58, 0.84], "Sn64": [2.48, 10.59, 3.38], "Sn65": [10.82, 4.52, 8.84], "Sn66": [9.68, 7.17, 7.73], "Sn67": [8.8, 1.93, 7.72], "Sn68": [8.12, 4.8, 10.51], "Sn69": [9.74, 9.96, 5.19], "Sn70": [7.51, 10.16, 7.87], "Sn71": [2.51, 0.41, 9.1], "Sn72": [6.2, 2.79, 5.97], "Sn73": [8.1, 1.92, 0.8], "Sn74": [10.1, 9.98, 1.9], "Sn75": [10.3, 4.42, 2.87], "Sn76": [1.59, 5.22, 5.44], "Sn77": [5.09, 10.94, 0.46], "Sn78": [5.5, 1.13, 3.38], "Sn79": [1.82, 8.97, 6.3], "Sn80": [7.45, 8.41, 10.55], "Sn81": [4.7, 6.2, 0.04], "Sn82": [5.17, 8.38, 2.98], "Sn83": [8.53, 7.08, 2.59], "Sn84": [4.56, 5.96, 5.49], "Zn85": [5.11, 9.93, 5.66], "Zn86": [2.45, 8.61, 0.64], "Zn87": [6.69, 4.13, 3.25], "Zn88": [0.41, 2.14, 5.58], "Zn89": [4.82, 8.05, 8.12], "Zn90": [9.0, 1.83, 4.1], "Zn91": [2.35, 6.45, 8.49], "Zn92": [0.93, 7.38, 3.45], "Zn93": [10.67, 10.22, 9.44], "Zn94": [3.22, 3.55, 7.62], "Zn95": [0.45, 1.55, 1.29], "Zn96": [11.11, 7.16, 0.51], "Zn97": [2.97, 1.35, 5.91], "Zn98": [5.0, 3.22, 0.96], "Zn99": [6.78, 5.19, 7.82], "Zn100": [5.9, 2.32, 8.89], "Zn101": [7.08, 7.7, 5.61], "Zn102": [2.95, 5.79, 2.3], "Zn103": [2.87, 3.06, 3.32], "Zn104": [9.0, 4.88, 5.54], "Zn105": [2.08, 3.57, 0.09], "H106": [6.34, 0.22, 5.9]}}, "gap_in_hse06_ev": 2.4, "gap_in_r2scan_ev": 1.2, "levels": [{"charges": "+1/0", "above_valence_edge_in_hse06_ev": null, "below_conduction_edge_in_hse06_ev": null, "notes_on_hse06": ["Here there is no value, as a carrier is spread over the cell at charge 0."]}, {"charges": "0/−1", "above_valence_edge_in_hse06_ev": null, "below_conduction_edge_in_hse06_ev": null, "notes_on_hse06": ["Here there is no value, as a carrier is spread over the cell at charge 0 and −1."]}], "states_in_hse06": [{"charge": "+1", "unpaired_electrons": 0, "carriers": "on or beside the defect", "lowest_of_the_charges_tried_at_fermi_levels": "throughout the gap", "formation_energy_in_hse06_ev": -2.98, "formation_energy_in_r2scan_ev": -2.01, "correction_included_in_hse06_ev": 0.15, "bonds_of_the_added_H": "O at 0.97 Å", "unpaired_electrons_tried_in_either_method": [0], "starts": {"HSE06": 1, "r²SCAN": 21}, "largest_force_ev_per_angstrom": 0.024, "relaxed_positions_of_atoms_that_moved_over_0.15_angstrom": {"O42": [6.02, 10.2, 3.92], "Zn85": [5.14, 10.27, 5.74], "H106": [6.7, -1.0, 4.05]}}, {"charge": "0", "unpaired_electrons": 1, "carriers": "some spread over the cell", "bonds_of_the_added_H": "O at 0.97 Å", "atoms_with_most_spin": [{"atom": "Sn73", "spin": 0.03, "from_the_added_atom_angstrom": 4.6, "bonds": "O at 1.99, O at 2.04, O at 2.05, O at 2.06, O at 2.11 Å"}], "unpaired_electrons_tried_in_either_method": [1], "starts": {"HSE06": 2, "r²SCAN": 23}, "largest_force_ev_per_angstrom": 0.021, "relaxed_positions_of_atoms_that_moved_over_0.15_angstrom": {"O42": [6.0, 10.19, 3.93], "Zn85": [5.05, 9.78, 5.67], "H106": [6.68, -0.98, 4.1]}}, {"charge": "−1", "unpaired_electrons": 0, "carriers": "some spread over the cell", "bonds_of_the_added_H": "O at 0.97 Å", "unpaired_electrons_tried_in_either_method": [0], "starts": {"HSE06": 1, "r²SCAN": 14}, "largest_force_ev_per_angstrom": 0.017, "relaxed_positions_of_atoms_that_moved_over_0.15_angstrom": {"O42": [6.0, 10.19, 3.93], "Zn85": [5.05, 9.78, 5.67], "H106": [6.69, -0.97, 4.1]}}]}